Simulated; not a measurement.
{"formula": "VW4Mo2", "space_group": "P-1", "property": "relaxed structure and formation energy", "method": {"name": "r²SCAN", "program": "dft", "known_error": "On alloys and other crystals with few anions or none in our tests, it missed measured formation enthalpies by 0.05 eV per atom and volumes by 1.5% on average. Its competing phases and elements may have used any of our builds. Put on one zero, their energies agreed within 0.13 meV per atom in nine of ten, but about one magnetic run in fifty ended in another state."}, "notes": ["A learned potential took the relaxation's first steps, and DFT finished it. No distortion of lower symmetry was looked for, except any that an order of spins or orbitals brings, so the crystal may be unstable against one.", "The values with spin–orbit coupling rest on a further run, with no atom moved. All the others leave it out.", "The hull is built from a list of measured and predicted phases of these elements, in the same method. Most of those were relaxed by a learned potential and then loosely by DFT, which in a few left the potential's cell as it was.", "In our tests the cohesive energies of 22 transition metals missed by 0.4 eV per atom on average, and a compound carries its elements' errors in proportion.", "The states at the Fermi level are averaged over about 0.1 eV.", "A label such as W1 counts that element's sites, in the structure's order.", "The formation energy is relative to bcc V, bcc W and bcc Mo.", "Our list of phases has no other structure of this formula, so none was compared."], "structure": {"cell": {"a": 2.725, "b": 6.831, "c": 6.834, "alpha": 118.24, "beta": 97.66, "gamma": 97.63}, "sites": [["V", "1a", 0, 0, 0], ["W", "2i", 0.1455, 0.858, 0.5747], ["W", "2i", 0.4321, 0.5745, 0.7168], ["Mo", "2i", 0.2839, 0.717, 0.1421]], "relaxed_in": "r²SCAN", "before_relaxation": {"source": "a calculated one from the Alexandria database", "space_group": "P-1", "cell": {"a": 2.737, "b": 6.868, "c": 6.872, "alpha": 118.24, "beta": 97.6, "gamma": 97.62}, "sites": [["V", "1a", 0, 0, 0], ["W", "2i", 0.145, 0.858, 0.5748], ["W", "2i", 0.4323, 0.5746, 0.7171], ["Mo", "2i", 0.284, 0.7172, 0.1421]]}}, "values": {"formation_energy_eV_per_atom": -0.054, "energy_above_hull_meV_per_atom": 14, "cohesive_energy_eV_per_atom": 6.88, "band_gap_eV": 0.0, "states_at_fermi_level_per_eV_per_atom": 0.4, "unenhanced_sommerfeld_coefficient_mJ_per_K2_per_mol_of_atoms": 0.95, "density_g_per_cm3": 15.01, "volume_Å3_per_atom": 15.46, "magnetic_order": "none", "formation_energy_with_spin_orbit_eV_per_atom": -0.046, "band_gap_with_spin_orbit_eV": 0.0, "states_at_fermi_level_with_spin_orbit_per_eV_per_atom": 0.4, "dimensions_of_bonding": 3, "is_polar": false, "nearest_neighbours_Å": {"V–Mo": 2.69, "V–W": 2.7, "W–Mo": 2.7}, "neighbours": {"V": "4 Mo (2 at 2.69 and 2 at 3.13 Å), 8 W (4 at 2.70, 2 at 3.12 and 2 at 3.13 Å) and 2 V at 2.73 Å", "W1": "4 Mo (2 at 2.70 to 2.74 and 2 at 3.12 to 3.17 Å), 8 W (5 at 2.70 to 2.75 and 3 at 3.12 to 3.16 Å) and 2 V at 2.70 and 3.12 Å", "W2": "2 V at 2.70 and 3.13 Å, 8 W (5 at 2.70 to 2.75 and 3 at 3.12 to 3.16 Å) and 4 Mo (2 at 2.70 to 2.74 and 2 at 3.12 to 3.16 Å)", "Mo": "2 V at 2.69 and 3.13 Å, 8 W (4 at 2.70 to 2.74 and 4 at 3.12 to 3.17 Å) and 4 Mo (2 at 2.73, 1 at 2.74 and 1 at 3.17 Å)"}, "lowest_mixture_of_other_formulas": [{"formula": "VW7", "space_group": "P4/mmm", "share_of_atoms": 0.394, "formation_energy_eV_per_atom": -0.056, "structure_is_from": "OQMD"}, {"formula": "V2W3Mo4", "space_group": "P-3m1", "share_of_atoms": 0.31, "formation_energy_eV_per_atom": -0.103, "structure_is_by_analogy": true}, {"formula": "VW5Mo6", "space_group": "Immm", "share_of_atoms": 0.296, "formation_energy_eV_per_atom": -0.048, "structure_is_from": "Alexandria"}], "energy_above_that_mixture_meV_per_atom": 14}, "notes_on_the_results": {"notes": ["The relaxed crystal is itself among the listed phases, one from Alexandria.", "No lower state came from starting with parallel or opposed spins."]}, "run_times": {"relaxation_and_ground_state": ["The learned potential PET-OMat, first guess at the structure, which DFT may not use (7 atoms): 10 s on 4 vCPUs (AMD EPYC).", "r²SCAN single point, 7 runs (7 atoms): from 14 s (350 k-points, light settings) to 18 s (360 k-points, light settings) on 4 vCPUs (AMD EPYC), summing to 1.8 min.", "r²SCAN single point, 9 runs: from 10 s (7 atoms, 325 k-points, spin-polarised, light settings) to 24 s (14 atoms, 175 k-points, spin-polarised, light settings) on 16 vCPUs (AMD EPYC), summing to 2.4 min.", "r²SCAN relaxation, 2 runs (7 atoms): 16 s (420 k-points, 7 steps) and 26 s (882 k-points, 5 steps) on 16 vCPUs (AMD EPYC).", "r²SCAN single point with band energies (7 atoms, 480 k-points, bands at 1,204 k-points): 18 s on 16 vCPUs (AMD EPYC).", "r²SCAN single point with density of states (7 atoms, 192 k-points, 1,536-point k-mesh for the density of states): 12 s on 16 vCPUs (AMD EPYC).", "r²SCAN+SOC single point with density of states (7 atoms, 192 k-points, 1,536-point k-mesh for the density of states): 49 s on 16 vCPUs (AMD EPYC).", "Together these used 79 vCPU-minutes."]}}